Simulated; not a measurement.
{"material": "amorphous Zn₆₆Al₃₄ oxide", "family": "amorphous oxide semiconductors", "design": {"base": "Zn", "second": "Al", "second_percent": 34, "third": null, "third_percent": 0, "fourth": null, "fourth_percent": 0}, "nominal_atomic_percent": {"Al": 15.67, "O": 53.92, "Zn": 30.41}, "method": "One cell of this glass, which learned potentials quenched from the melt and DFT then relaxed. One cell's values scatter about the glass's. Springs kept the hot anions from pairing. So fast a quench leaves more disorder than a real glass has, and the composition may really crystallise or unmix. VASP then calculated the cells in r²SCAN+rVV10 at one k-point, without spin. A cell counts as relaxed if no force is over 0.15 eV/Å. A learned potential proposes how the ions follow a strain or a field, and directions in which it slides are pinned. That can leave one cell's modulus a fifth too high. The moduli are Voigt's averages, an upper bound. Neighbours are counted within 1.32 times the cation's usual distance to its three nearest anions, and their means are over the cations. The mean bond length averages each kind of bond's median. The formation energy is from the elements' crystals and molecules, whose runs had their own cutoff and k-meshes, with no correction. The electrons' responses are plain r²SCAN's. The spectrum is of independent electrons on a finer mesh, with the empty bands raised by HSE06's shift. Tauc's line is fitted where α is 30,000 to 200,000 per cm, and no gap is given where it ends well below the cells' lowest transitions. The index is at 633 nm, from ε∞ in a finite field, with that spectrum's dispersion.", "check_against_measurements": {"summary": "Against measurements on dense films and bulk glasses of oxides and oxynitrides, this method's mean error, and its root-mean-square error in a change, were: density 1% low and 5% (45 cases); Young's modulus 18% low and 21% (29 cases); index 1% high and 3% (34 cases); dielectric constant κ 3% low and 37% (76 cases); Tauc gap 13% low and 23% (31 cases, and 1 with no value). Over amorphous materials of all sorts, they were 1% high and 2% for 50 bond lengths, and 1% high and 13% for 53 coordination numbers. No formation energy or thermal conductivity was compared.", "properties": {"density": {"bar": "met", "least_change_taken_as_resolved": "12%"}, "Young's modulus": {"bar": "missed, with an error in a change of 21% (23% among films), against a bar of 11% and 64% for predicting no change", "least_change_taken_as_resolved": "26%"}, "refractive index": {"bar": "missed, with an error in a change of 4.1% among films, against a bar of 3.5% and 19% for predicting no change", "least_change_taken_as_resolved": "7%"}, "dielectric constant κ": {"bar": "missed, with an error in a change of 37% (45% among films), against a bar of 15% and 90% for predicting no change", "least_change_taken_as_resolved": "57%"}, "mean bond length": {"bar": "missed, with an error in a change of 2.7% among films, against a bar of 2% and 22% for predicting no change", "least_change_taken_as_resolved": "4%"}, "mean coordination number": {"bar": "missed, with an error in a change of 13% (15% among films), against a bar of 10% and 69% for predicting no change", "least_change_taken_as_resolved": "17%"}}}, "atoms_in_the_cell": {"Al": 16, "O": 55, "Zn": 31}, "density_g_per_cm3": 4.434, "youngs_modulus_gpa": 107.168, "mean_coordination": 4.085, "mean_bond_length_angstrom": 1.897, "formation_energy_ev_per_atom": -2.207, "static_dielectric_constant": 9.845, "refractive_index": 1.826, "bulk_modulus_gpa": 97.847, "shear_modulus_gpa": 40.672, "electronic_dielectric_constant": 3.232, "hse06_gap_between_levels_at_gamma_ev": 3.312, "failures": [], "structure_from_the_learned_potential": {"cubic_cell_side_angstrom": 10.795, "positions_angstrom": {"Al": [[6.62, 0.635, 2.438], [2.127, 9.485, 9.945], [0.921, 1.22, 2.393], [4.791, 7.509, 1.902], [5.095, 8.373, 9.73], [1.828, 6.594, 0.58], [0.588, 4.167, 2.129], [8.196, 1.493, 6.41], [0.092, 1.739, 5.679], [8.762, 5.952, 7.732], [7.104, 5.395, 2.783], [7.024, 4.309, 5.782], [1.726, 1.956, 10.503], [7.518, 3.219, 0.506], [3.539, 5.161, 2.911], [4.779, 2.629, 9.357]], "O": [[5.917, 0.926, 4.017], [0.473, 5.766, 1.374], [2.35, 5.567, 7.067], [4.571, 7.065, 8.734], [5.871, 7.773, 0.474], [9.272, 7.64, 7.716], [10.493, 8.508, 2.812], [9.159, 1.374, 4.858], [2.048, 4.258, 3.083], [5.692, 6.423, 2.956], [4.418, 8.997, 2.717], [7.379, 5.699, 8.81], [1.047, 2.798, 9.123], [4.687, 3.859, 2.558], [0.959, 2.598, 1.233], [3.984, 2.794, 5.417], [10.092, 9.909, 8.342], [8.737, 7.681, 0.273], [5.318, 1.279, 8.43], [9.104, 9.168, 5.036], [1.394, 8.304, 0.285], [8.897, 2.661, 10.386], [2.065, 8.812, 8.33], [8.384, 6.568, 3.255], [9.664, 1.933, 7.294], [3.417, 2.352, 10.486], [2.145, 0.092, 1.872], [8.435, 5.256, 6.116], [5.341, 0.747, 1.28], [6.096, 8.443, 5.196], [7.093, 4.067, 3.997], [0.737, 3.367, 5.808], [7.658, 2.013, 1.905], [3.579, 5.933, 4.52], [3.322, 6.474, 1.654], [2.14, 5.842, 9.881], [9.923, 4.003, 3.071], [6.285, 9.135, 8.733], [8.037, 10.441, 10.436], [3.825, 9.399, 10.405], [1.106, 0.583, 6.571], [4.236, 3.974, 8.358], [6.886, 2.657, 6.318], [7.526, 4.868, 1.167], [7.507, 9.878, 2.647], [10.129, 5.032, 8.287], [5.661, 5.312, 6.252], [0.193, 6.274, 5.231], [1.49, 8.516, 5.777], [0.989, 1.523, 4.065], [1.365, 0.287, 10.016], [4.331, 10.425, 6.097], [7.443, 0.02, 6.997], [5.985, 3.117, 10.523], [10.187, 0.423, 2.004]], "Zn": [[3.907, 10.327, 1.359], [4.649, 2.569, 1.186], [2.706, 6.969, 8.413], [2.196, 2.997, 4.598], [7.673, 8.234, 4.068], [9.152, 8.834, 9.58], [9.57, 5.326, 4.445], [9.9, 3.234, 8.85], [9.338, 10.388, 3.53], [0.965, 9.402, 1.822], [4.976, 9.952, 4.291], [5.546, 5.5, 8.303], [10.72, 8.124, 4.671], [0.453, 4.934, 6.757], [0.352, 8.446, 7.467], [5.248, 6.768, 4.977], [2.275, 4.261, 8.864], [7.481, 6.268, 10.599], [9.789, 6.996, 1.809], [9.13, 0.978, 0.511], [5.858, 9.414, 6.904], [2.466, 10.085, 6.419], [3.831, 4.469, 6.379], [6.791, 0.214, 9.044], [8.759, 9.416, 6.912], [7.425, 9.051, 0.902], [2.094, 6.709, 5.377], [8.659, 2.659, 3.469], [5.019, 1.486, 6.531], [0.346, 0.751, 8.309], [5.356, 2.77, 4.003]]}}, "structure_relaxed_by_dft": {"cubic_cell_side_angstrom": 10.773, "positions_angstrom": {"Al": [[6.608, 0.632, 2.424], [2.129, 9.459, 9.909], [0.926, 1.225, 2.389], [4.784, 7.489, 1.899], [5.098, 8.342, 9.705], [1.826, 6.583, 0.582], [0.584, 4.159, 2.116], [8.161, 1.489, 6.393], [0.074, 1.735, 5.672], [8.748, 5.946, 7.734], [7.092, 5.383, 2.783], [7.013, 4.302, 5.779], [1.721, 1.945, 10.483], [7.512, 3.216, 0.501], [3.531, 5.15, 2.905], [4.768, 2.62, 9.339]], "O": [[5.912, 0.924, 4.001], [0.473, 5.76, 1.373], [2.338, 5.549, 7.058], [4.575, 7.043, 8.701], [5.867, 7.73, 0.468], [9.251, 7.631, 7.705], [10.454, 8.5, 2.8], [9.129, 1.37, 4.848], [2.044, 4.24, 3.068], [5.682, 6.408, 2.956], [4.426, 8.979, 2.707], [7.37, 5.662, 8.802], [1.038, 2.765, 9.089], [4.686, 3.859, 2.552], [0.951, 2.595, 1.222], [3.967, 2.778, 5.402], [10.077, 9.904, 8.329], [8.723, 7.663, 0.273], [5.29, 1.256, 8.426], [9.087, 9.163, 5.038], [1.39, 8.286, 0.271], [8.888, 2.656, 10.358], [2.069, 8.789, 8.294], [8.363, 6.556, 3.262], [9.628, 1.937, 7.274], [3.405, 2.369, 10.47], [2.153, 0.103, 1.884], [8.431, 5.235, 6.122], [5.339, 0.745, 1.256], [6.085, 8.426, 5.2], [7.087, 4.059, 3.997], [0.722, 3.364, 5.805], [7.646, 2.004, 1.892], [3.574, 5.901, 4.518], [3.31, 6.466, 1.657], [2.157, 5.813, 9.873], [9.898, 3.993, 3.054], [6.303, 9.098, 8.722], [8.03, 10.418, 10.413], [3.825, 9.363, 10.376], [1.081, 0.572, 6.556], [4.225, 3.948, 8.324], [6.854, 2.654, 6.316], [7.513, 4.857, 1.17], [7.49, 9.858, 2.641], [10.128, 5.05, 8.299], [5.65, 5.299, 6.237], [0.192, 6.266, 5.214], [1.494, 8.5, 5.745], [0.965, 1.528, 4.059], [1.37, 0.276, 10.008], [4.318, 10.403, 6.088], [7.405, 0.025, 6.983], [5.977, 3.119, 10.492], [10.187, 0.404, 1.982]], "Zn": [[3.896, 10.308, 1.353], [4.646, 2.567, 1.19], [2.703, 6.946, 8.394], [2.184, 2.994, 4.594], [7.66, 8.228, 4.072], [9.148, 8.804, 9.556], [9.552, 5.303, 4.441], [9.87, 3.242, 8.82], [9.32, 10.365, 3.517], [0.919, 9.414, 1.778], [4.96, 9.934, 4.286], [5.537, 5.466, 8.288], [10.693, 8.117, 4.653], [0.441, 4.94, 6.742], [0.348, 8.453, 7.43], [5.243, 6.752, 4.968], [2.268, 4.241, 8.838], [7.429, 6.27, 10.589], [9.761, 6.973, 1.813], [9.132, 0.97, 0.492], [5.832, 9.392, 6.904], [2.457, 10.072, 6.399], [3.818, 4.463, 6.352], [6.782, 0.214, 9.034], [8.729, 9.406, 6.914], [7.42, 9.032, 0.898], [2.092, 6.693, 5.356], [8.638, 2.651, 3.461], [5.003, 1.488, 6.527], [0.338, 0.778, 8.307], [5.344, 2.764, 4.0]]}}, "run_times": ["melt and quench on the learned potential PET-MAD-S 1.6 (with VASP's single points, to correct its pressure), 6 runs (102 atoms): 3,200 to 4,021 s each on 16 vCPUs (AMD EPYC).", "r²SCAN+rVV10 relaxation in VASP, 6 runs (102 atoms): 488 to 2,297 s each on 16 vCPUs (AMD EPYC, Intel Xeon).", "r²SCAN response to a field in VASP, 4 runs (102 atoms): 940 to 2,223 s each on 16 vCPUs (AMD EPYC, Intel Xeon).", "r²SCAN+rVV10 force constants in VASP, 4 runs (102 atoms): 1,220 to 1,595 s each on 16 vCPUs (AMD EPYC, Intel Xeon).", "r²SCAN+rVV10 elastic constants in VASP, 6 runs (102 atoms): 1,533 to 2,705 s each on 16 vCPUs (AMD EPYC).", "HSE06 levels in VASP, 4 runs (102 atoms): 172 to 358 s each on 16 vCPUs (AMD EPYC, Intel Xeon).", "r²SCAN optical spectrum in VASP, 4 runs (102 atoms): 875 to 1,266 s each on 16 vCPUs (AMD EPYC, Intel Xeon)."]}